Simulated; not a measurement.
{"material": "amorphous Si₇₅B₂₅ oxynitride with 14% N", "family": "silicate glasses and oxynitrides", "design": {"base": "Si", "second": "B", "second_percent": 25, "third": null, "third_percent": 0, "fourth": null, "fourth_percent": 0, "nitrogen": 14}, "nominal_atomic_percent": {"B": 9.08, "N": 8.91, "O": 54.75, "Si": 27.25}, "method": "One cell of this glass, which learned potentials quenched from the melt and DFT then relaxed. One cell's values scatter about the glass's. Springs kept the hot anions from pairing. So fast a quench leaves more disorder than a real glass has, and the composition may really crystallise or unmix. VASP then calculated the cells in r²SCAN+rVV10 at one k-point, without spin. A cell counts as relaxed if no force is over 0.15 eV/Å. A learned potential proposes how the ions follow a strain or a field, and directions in which it slides are pinned. That can leave one cell's modulus a fifth too high. The moduli are Voigt's averages, an upper bound. Neighbours are counted within 1.32 times the cation's usual distance to its three nearest anions, and their means are over the cations. The mean bond length averages each kind of bond's median. The formation energy is from the elements' crystals and molecules, whose runs had their own cutoff and k-meshes, with no correction. The electrons' responses are plain r²SCAN's. The spectrum is of independent electrons on a finer mesh, with the empty bands raised by HSE06's shift. Tauc's line is fitted where α is 30,000 to 200,000 per cm, and no gap is given where it ends well below the cells' lowest transitions. The index is at 633 nm, from ε∞ in a finite field, with that spectrum's dispersion.", "check_against_measurements": {"summary": "Against measurements on dense films and bulk glasses of oxides and oxynitrides, this method's mean error, and its root-mean-square error in a change, were: density 1% low and 5% (45 cases); Young's modulus 18% low and 21% (29 cases); index 1% high and 3% (34 cases); dielectric constant κ 3% low and 37% (76 cases); Tauc gap 13% low and 23% (31 cases, and 1 with no value). Over amorphous materials of all sorts, they were 1% high and 2% for 50 bond lengths, and 1% high and 13% for 53 coordination numbers. No formation energy or thermal conductivity was compared.", "properties": {"density": {"bar": "met", "least_change_taken_as_resolved": "12%"}, "Young's modulus": {"bar": "missed, with an error in a change of 21% (23% among films), against a bar of 11% and 64% for predicting no change", "least_change_taken_as_resolved": "26%"}, "refractive index": {"bar": "missed, with an error in a change of 4.1% among films, against a bar of 3.5% and 19% for predicting no change", "least_change_taken_as_resolved": "7%"}, "dielectric constant κ": {"bar": "missed, with an error in a change of 37% (45% among films), against a bar of 15% and 90% for predicting no change", "least_change_taken_as_resolved": "45%"}, "Tauc gap": {"bar": "missed, with an error in a change of 23%, against a bar of 9% and 39% for predicting no change", "least_change_taken_as_resolved": "26%"}, "mean bond length": {"bar": "missed, with an error in a change of 2.7% among films, against a bar of 2% and 22% for predicting no change", "least_change_taken_as_resolved": "4%"}, "mean coordination number": {"bar": "missed, with an error in a change of 13% (15% among films), against a bar of 10% and 69% for predicting no change", "least_change_taken_as_resolved": "17%"}}}, "caution": "Some of these results are doubtful; see the notes after them.", "atoms_in_the_cell": {"B": 9, "N": 9, "O": 54, "Si": 27}, "density_g_per_cm3": 2.207, "youngs_modulus_gpa": 68.097, "mean_coordination": 3.75, "mean_bond_length_angstrom": 1.589, "formation_energy_ev_per_atom": -2.555, "static_dielectric_constant": 4.074, "refractive_index": 1.525, "tauc_gap_ev": 5.881, "bulk_modulus_gpa": 38.587, "shear_modulus_gpa": 28.236, "electronic_dielectric_constant": 2.293, "hse06_gap_between_levels_at_gamma_ev": 5.446, "failures": [], "structure_from_the_learned_potential": {"cubic_cell_side_angstrom": 11.155, "positions_angstrom": {"B": [[0.46, 9.51, 5.956], [1.903, 2.324, 0.394], [4.823, 3.977, 7.833], [3.028, 8.896, 8.241], [7.802, 2.794, 2.707], [8.578, 1.064, 7.97], [1.956, 6.494, 2.1], [7.766, 6.418, 9.379], [9.311, 2.881, 4.866]], "N": [[8.164, 2.221, 1.432], [3.276, 8.448, 6.879], [3.711, 1.118, 7.532], [4.241, 9.607, 8.652], [4.266, 4.329, 9.157], [5.963, 7.576, 6.87], [5.874, 0.798, 9.273], [6.468, 3.36, 10.485], [6.507, 3.486, 2.464]], "O": [[6.497, 5.876, 9.349], [4.672, 7.826, 1.197], [2.059, 5.378, 2.877], [1.809, 8.921, 0.247], [0.997, 8.279, 5.585], [9.694, 7.299, 1.416], [2.654, 2.398, 10.386], [7.224, 10.55, 4.692], [7.837, 0.09, 11.055], [1.711, 1.127, 0.983], [1.044, 0.892, 8.291], [5.986, 3.269, 7.798], [10.657, 5.155, 0.24], [1.993, 4.206, 5.252], [1.802, 6.221, 0.776], [5.707, 10.36, 6.86], [8.158, 9.155, 6.71], [2.087, 3.302, 7.822], [1.546, 1.487, 5.799], [10.16, 1.934, 5.404], [8.337, 6.592, 5.886], [4.196, 4.153, 3.951], [1.977, 7.759, 2.586], [5.141, 5.423, 0.424], [8.61, 5.845, 3.374], [5.418, 10.031, 0.1], [0.173, 10.534, 5.07], [1.637, 4.765, 9.853], [0.095, 10.096, 9.816], [6.725, 4.71, 4.827], [5.683, 1.331, 0.805], [5.996, 9.652, 2.626], [8.208, 8.423, 3.365], [8.578, 6.173, 10.44], [1.919, 6.038, 7.1], [3.081, 6.558, 4.905], [9.668, 0.379, 8.341], [7.171, 7.01, 1.377], [7.826, 0.674, 6.892], [0.19, 9.735, 7.273], [5.44, 6.023, 2.951], [8.475, 2.526, 3.845], [9.271, 4.163, 5.345], [4.123, 4.374, 6.739], [8.172, 2.138, 8.709], [8.24, 7.185, 8.385], [1.364, 3.462, 0.935], [1.937, 8.453, 8.912], [0.865, 10.171, 2.309], [8.403, 10.824, 2.42], [3.458, 9.918, 2.014], [10.327, 0.63, 1.019], [0.416, 1.338, 3.33], [10.954, 7.536, 10.259]], "Si": [[7.457, 9.853, 3.267], [2.269, 7.348, 6.092], [5.604, 4.802, 10.165], [1.075, 4.889, 0.208], [6.2, 0.217, 10.866], [2.026, 9.185, 1.803], [0.265, 1.013, 4.911], [2.171, 1.493, 7.292], [9.965, 6.597, 11.125], [4.936, 8.758, 7.22], [2.726, 3.681, 9.404], [11.106, 10.861, 8.411], [7.597, 7.604, 6.939], [2.493, 4.569, 6.733], [5.625, 6.572, 1.462], [4.734, 0.039, 8.191], [0.514, 0.543, 1.923], [8.424, 7.136, 2.412], [5.723, 4.542, 3.566], [6.584, 2.691, 0.91], [8.226, 5.348, 4.892], [7.293, 10.441, 6.281], [8.721, 0.643, 1.174], [4.893, 9.402, 1.489], [2.895, 5.089, 4.208], [0.895, 8.719, 10.114], [6.601, 2.381, 9.041]]}}, "structure_relaxed_by_dft": {"cubic_cell_side_angstrom": 11.156, "positions_angstrom": {"B": [[0.46, 9.51, 5.955], [1.913, 2.315, 0.393], [4.823, 3.979, 7.827], [3.025, 8.888, 8.247], [7.804, 2.792, 2.71], [8.593, 1.072, 7.969], [1.95, 6.491, 2.102], [7.759, 6.434, 9.374], [9.304, 2.868, 4.871]], "N": [[8.165, 2.226, 1.433], [3.276, 8.433, 6.885], [3.728, 1.133, 7.533], [4.24, 9.61, 8.644], [4.267, 4.335, 9.151], [5.965, 7.6, 6.824], [5.884, 0.796, 9.274], [6.47, 3.36, 10.481], [6.51, 3.5, 2.464]], "O": [[6.498, 5.871, 9.339], [4.676, 7.83, 1.192], [2.056, 5.372, 2.88], [1.81, 8.921, 0.249], [0.992, 8.273, 5.592], [9.697, 7.299, 1.422], [2.67, 2.4, 10.386], [7.214, 10.555, 4.69], [7.837, 0.09, 11.061], [1.724, 1.117, 0.985], [1.063, 0.898, 8.31], [5.984, 3.262, 7.794], [10.644, 5.147, 0.24], [1.98, 4.195, 5.253], [1.79, 6.21, 0.778], [5.716, 10.369, 6.87], [8.173, 9.167, 6.7], [2.092, 3.299, 7.824], [1.544, 1.477, 5.808], [10.154, 1.92, 5.407], [8.349, 6.586, 5.899], [4.191, 4.142, 3.954], [1.973, 7.758, 2.588], [5.146, 5.42, 0.425], [8.611, 5.846, 3.382], [5.411, 10.034, 0.087], [0.158, 10.531, 5.066], [1.627, 4.756, 9.851], [0.098, 10.093, 9.818], [6.72, 4.719, 4.832], [5.696, 1.334, 0.809], [6.007, 9.666, 2.606], [8.205, 8.429, 3.369], [8.57, 6.197, 10.439], [1.9, 6.034, 7.101], [3.074, 6.544, 4.914], [9.685, 0.39, 8.337], [7.169, 7.002, 1.393], [7.838, 0.678, 6.891], [0.216, 9.753, 7.274], [5.419, 6.026, 2.958], [8.467, 2.511, 3.853], [9.266, 4.154, 5.348], [4.115, 4.379, 6.736], [8.18, 2.147, 8.706], [8.22, 7.221, 8.387], [1.359, 3.452, 0.93], [1.938, 8.436, 8.92], [0.862, 10.168, 2.314], [8.414, 10.838, 2.426], [3.459, 9.919, 2.017], [10.336, 0.634, 1.021], [0.429, 1.341, 3.334], [10.956, 7.533, 10.265]], "Si": [[7.462, 9.864, 3.264], [2.263, 7.342, 6.098], [5.605, 4.802, 10.163], [1.062, 4.879, 0.206], [6.201, 0.219, 10.866], [2.025, 9.185, 1.806], [0.264, 1.008, 4.914], [2.181, 1.492, 7.297], [9.961, 6.597, 11.129], [4.935, 8.769, 7.209], [2.73, 3.685, 9.404], [11.119, 10.87, 8.418], [7.6, 7.618, 6.925], [2.485, 4.567, 6.733], [5.619, 6.571, 1.467], [4.734, 0.041, 8.199], [0.522, 0.542, 1.925], [8.428, 7.138, 2.421], [5.716, 4.543, 3.571], [6.59, 2.704, 0.912], [8.227, 5.347, 4.899], [7.298, 10.45, 6.278], [8.728, 0.651, 1.172], [4.892, 9.407, 1.482], [2.888, 5.076, 4.208], [0.897, 8.714, 10.116], [6.606, 2.38, 9.038]]}}, "notes_on_the_results": {"known_limit": "Over the 6 cells of amorphous Si₇₅B₂₅ oxynitride with 14% N, 8 of the 54 B atoms have only two neighbours. The learned potential's fast quench often leaves such atoms, so boron's coordination here, and the properties that depend on it, needn't be a real glass's."}, "run_times": ["melt and quench on the learned potential PET-MAD-S 1.6 (with VASP's single points, to correct its pressure), 6 runs (99 to 102 atoms): 5,478 to 5,913 s each on 4 vCPUs (AMD EPYC).", "r²SCAN+rVV10 relaxation in VASP, 6 runs (99 to 102 atoms): 281 to 654 s each on 16 vCPUs (AMD EPYC).", "r²SCAN response to a field in VASP, 4 runs (99 to 102 atoms): 683 to 1,473 s each on 16 vCPUs (AMD EPYC, Intel Xeon).", "r²SCAN response to a field in VASP (again, by damped steps, as the Born charges had missed their sum rule), 2 runs (99 atoms): 1,956 to 2,335 s each on 16 vCPUs (AMD EPYC).", "r²SCAN+rVV10 force constants in VASP, 4 runs (99 to 102 atoms): 426 to 691 s each on 16 vCPUs (AMD EPYC).", "r²SCAN+rVV10 elastic constants in VASP, 6 runs (99 to 102 atoms): 661 to 1,017 s each on 16 vCPUs (AMD EPYC, Intel Xeon).", "HSE06 levels in VASP, 4 runs (99 to 102 atoms): 121 to 148 s each on 16 vCPUs (AMD EPYC, Intel Xeon).", "r²SCAN optical spectrum in VASP, 4 runs (99 to 102 atoms): 309 to 714 s each on 16 vCPUs (AMD EPYC, Intel Xeon)."]}